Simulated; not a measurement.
{"formula": "CaZn4Ge2", "space_group": "P2/m", "property": "relaxed structure and formation energy", "method": {"name": "r²SCAN", "program": "dft", "known_error": "On alloys and other crystals with few anions or none in our tests, it missed measured formation enthalpies by 0.05 eV per atom and volumes by 1.5% on average. Its competing phases and elements may have used any of our builds. Put on one zero, their energies agreed within 0.13 meV per atom in nine of ten, but about one magnetic run in fifty ended in another state."}, "notes": ["A learned potential took the relaxation's first steps, and DFT finished it. No distortion of lower symmetry was looked for, except any that an order of spins or orbitals brings, so the crystal may be unstable against one.", "The hull is built from a list of measured and predicted phases of these elements, in the same method. Most of those were relaxed by a learned potential and then loosely by DFT, which in a few left the potential's cell as it was.", "The states at the Fermi level are averaged over about 0.1 eV.", "A label such as Zn1 counts that element's sites, in the structure's order.", "The formation energy is relative to fcc Ca, hcp Zn and diamond Ge.", "Our list of phases has no other structure of this formula, so none was compared."], "structure": {"cell": {"a": 4.093, "b": 4.073, "c": 7.706, "beta": 105.23}, "sites": [["Ca", "1a", 0, 0, 0], ["Zn", "2m", 0.3067, 0, 0.6136], ["Zn", "2n", 0.1857, 0.5, 0.3737], ["Ge", "2n", 0.4138, 0.5, 0.827]], "relaxed_in": "r²SCAN", "before_relaxation": {"source": "a calculated one from the Alexandria database", "space_group": "P2/m", "cell": {"a": 4.117, "b": 4.101, "c": 7.869, "beta": 104.4}, "sites": [["Ca", "1a", 0, 0, 0], ["Zn", "2m", 0.3072, 0, 0.6151], ["Zn", "2n", 0.1844, 0.5, 0.3729], ["Ge", "2n", 0.4154, 0.5, 0.8306]]}}, "values": {"formation_energy_eV_per_atom": -0.244, "energy_above_hull_meV_per_atom": 58, "cohesive_energy_eV_per_atom": 2.49, "band_gap_eV": 0.0, "states_at_fermi_level_per_eV_per_atom": 0.2, "unenhanced_sommerfeld_coefficient_mJ_per_K2_per_mol_of_atoms": 0.47, "density_g_per_cm3": 5.99, "volume_Å3_per_atom": 17.71, "magnetic_order": "none", "dimensions_of_bonding": 3, "is_polar": false, "nearest_neighbours_Å": {"Zn–Ge": 2.53, "Ca–Ge": 3.16}, "neighbours": {"Ca": "8 Ge at 3.16 Å and 8 Zn (4 at 3.44, 2 at 3.52 and 2 at 3.53 Å)", "Zn1": "2 Ge at 2.58 Å, 8 Zn at 2.65 to 2.89 Å and 2 Ca at 3.52 and 3.53 Å", "Zn2": "2 Ge at 2.53 Å, 8 Zn at 2.71 to 2.89 Å and 2 Ca at 3.44 Å [1 more Ge at 3.37 Å]", "Ge": "4 Zn (2 at 2.53 and 2 at 2.58 Å), 1 Ge at 2.57 Å and 4 Ca at 3.16 Å"}, "lowest_mixture_of_other_formulas": [{"formula": "Ca2Zn6Ge3", "space_group": "P-62m", "share_of_atoms": 0.705, "formation_energy_eV_per_atom": -0.373, "structure_is_from": "OQMD"}, {"formula": "Ca4Zn51", "space_group": "R-3", "share_of_atoms": 0.202, "formation_energy_eV_per_atom": -0.196, "structure_is_from": "the Materials Project"}, {"formula": "Ge", "share_of_atoms": 0.093}], "energy_above_that_mixture_meV_per_atom": 58}, "notes_on_the_results": {"notes": ["The crystal's structure is within 0.1 Å of space group Cmmm.", "No lower state came from starting with parallel spins."]}, "run_times": {"relaxation_and_ground_state": ["The learned potential PET-MAD, first guess at the structure, which DFT may not use (7 atoms): 32 s on 4 vCPUs (AMD EPYC).", "r²SCAN single point, 4 runs (7 atoms): from 9 s (72 k-points, spin-polarised) to 20 s (270 k-points, spin-polarised, light settings) on 4 vCPUs (AMD EPYC), summing to 59 s.", "r²SCAN relaxation, 2 runs (7 atoms, 7 steps): 12 s (324 k-points) and 22 s (720 k-points) on 16 vCPUs (AMD EPYC).", "r²SCAN single point with band energies (7 atoms, 400 k-points, bands at 496 k-points): 10 s on 16 vCPUs (AMD EPYC).", "Together these used 18 vCPU-minutes."]}}